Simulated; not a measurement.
{"formula": "NiAu3Zn", "space_group": "Cmcm", "property": "optical response and colour of a metal", "method": {"name": "r²SCAN", "program": "dft", "known_error": "In our tests on 21 metals, its reflectance near 633 nm missed the measured one by 4 percentage points in the median, but by 19 to 28 in copper, TiN and AuAl₂, and in an earlier test by 38 in VN."}, "notes": ["The spectrum is that of independent particles, without local fields or spin–orbit coupling. The free electrons' damping isn't calculated, but taken as 0.1 eV. The transitions between bands are smeared by 0.1 eV, and their lifetimes, which would smooth peaks and dips, are left out.", "A reflectance is a flat surface's at normal incidence, and the colour is that of its mirror reflection in daylight. They and ε are means over polarisations. The film is free-standing and has that mean ε, and the sunlight is AM1.5G. The sphere is far smaller than the wavelength, and a value for a range is a mean over photon energy. The dip is the lowest clear local minimum from 390 to 750 nm, and its place is only rough.", "r²SCAN puts the filled d bands of Au too high, so any transitions from them begin too low, in a true metal by some tenths of an eV.", "The lowest plasmon is taken as the first energy at which ε₁ rises through zero with an ε₂ under 2, or under 5 if that zero is sharp."], "structure": {"cell": {"a": 4.119, "b": 17.988, "c": 4.116}, "sites": [["Ni", "4c", 0, 0.1541, 0.25], ["Au", "4c", 0, 0.5598, 0.25], ["Au", "4c", 0, 0.7504, 0.25], ["Au", "4c", 0, 0.9416, 0.25], ["Zn", "4c", 0, 0.3463, 0.25]], "relaxed_in": "r²SCAN", "starting_structure": "a calculated one from the Alexandria database"}, "values": {"unscreened_plasma_energy_of_free_electrons_eV": 6.58, "least_unscreened_plasma_energy_over_polarisations_eV": 5.91, "polarisation_of_plasmon_and_onset": "along a", "lowest_plasmon_eV": null, "interband_onset_eV": null, "reflectance_percent": {"450 nm": 59, "550 nm": 61, "633 nm": 60, "650 nm": 61}, "permittivity_at_633_nm": {"ε1": -6.3, "ε2": 17}, "dip_in_reflectance": {"wavelength_nm": 610, "reflectance_percent": 59}, "interband_ε2": {"0.5 eV": 30, "0.75 eV": 17, "1 eV": 19, "1.25 eV": 21, "1.5 eV": 19, "2 eV": 17, "3 eV": 9.2, "5 eV": 5.9}, "plasmonic_quality_−ε1/ε2_at_633_nm": 0.37, "colour_CIELAB": {"L*": 82, "a*": -3, "b*": 1, "C*": 3}, "sunlight_absorbed_by_an_opaque_piece_percent": 32, "daylight_through_a_10_nm_film_percent": 24, "width_of_hyperbolic_range_eV": 0.0, "absorption_of_a_small_sphere_in_water_um2_per_um3": {"400 to 700 nm": 19, "700 to 1350 nm": 5.1}, "mean_interband_ε2_from_800_to_2500_nm": 20}, "ground_state": {"method": "r²SCAN", "program": "dft", "energy_above_hull_meV_per_atom": 39, "magnetic_order": "none"}, "notes_on_the_results": {"notes": ["The free electrons' plasma energy is 6.58 eV (7.0 along a, 5.9 along b and 6.8 along c). The plasmon is given for light polarised along a, where the crystal conducts best. That polarisation's ε₁ first rises through zero at 7.40 eV, but with an ε₂ of 3.6 that is too damped to count as a plasmon. With such a loss a zero counts only if its width is under a fifth of its energy, and this one's width is more than that energy. That polarisation has no plasmon up to 24 eV.", "For light polarised along a, the ε₂ of the transitions between bands is already over 1 at 0.3 eV, the lowest energy that is looked at, so no onset is given.", "At 633 nm, depending on the polarisation, it reflects 63% along a, 56% along b and 61% along c, a contrast of 7 points.", "The absorption of a small sphere of it in water has no strong, clear peak between 0.5 and 5 eV, but rises to 78 μm² per μm³ by 5 eV. The sphere's plasmon needs ε₁ near −3.5 and a small ε₂.", "From 7.40 eV to 7.73 eV, ε₁ is negative for one polarisation and positive for another. But to count as hyperbolic it has to be larger in size than ε₂ in both, and no such range is 0.05 eV wide. Within that stretch it comes nearest at 7.62 eV, where ε is 0.08 + 3.6i along a, −0.08 + 3.4i along b and 0.09 + 3.5i along c."]}, "run_times": {"this_property": ["r²SCAN single point with independent-particle optics (10 atoms, 432 k-points, 216-point k-mesh for the optics, 149 bands, k·p interpolation between the k-points): 2.7 min on 4 vCPUs (AMD EPYC)."]}}